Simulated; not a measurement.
{"formula": "KF", "space_group": "Fm-3m", "property": "the elastic constants, and the bulk, shear and Young's moduli", "method": {"name": "small strains, starting from the crystal as relaxed in r²SCAN", "program": "our DFT code", "run_in": "r²SCAN", "as_run": ["Our DFT code strained the relaxed crystal, in r²SCAN."], "in_general": "The cell is strained slightly along each independent direction, its atoms are relaxed, and the elastic constants are read from the stresses, in the ground state's own method and magnetic order. The moduli are Hill's means for a dense polycrystal at 0 K. They say how a perfect crystal gives at first, and nothing of when it yields or breaks. Our DFT code, VASP or ABINIT gives the forces and stresses, and our own scripts fit the constants to them. Outside our DFT code they also relax the atoms, and they correct VASP's stress for its cutoff."}, "notes": ["Our DFT code strained the relaxed crystal, in r²SCAN."], "values": {"bulk_modulus_in_GPa": 35, "shear_modulus_in_GPa": 18, "Young's_modulus_in_GPa": 47}, "structure": {"cell": {"a": 5.318}, "sites": [["K", "4a", 0, 0, 0], ["F", "4b", 0.5, 0.5, 0.5]], "relaxed_in": "r²SCAN", "starting_structure": "a measured one from the Crystallography Open Database"}, "notes_on_the_results": {"notes": ["Elastic constants in GPa (atoms relaxed under strains of about 1%): C₁₁ = 77.4, C₁₂ = 14.4, C₄₄ = 12.3.", "A polycrystal, by Hill's mean: bulk modulus 35.4 GPa, shear modulus 18.2 GPa, Young's modulus 46.5 GPa, Poisson's ratio 0.28."]}, "run_times": {"this_calculation": ["Our DFT code, r²SCAN relaxation in a fixed cell for the elastic constants, 2 runs (2 atoms, 8×8×8 k-mesh, 1 step): 2 to 3 s each on 4 vCPUs (Intel Xeon)."]}}